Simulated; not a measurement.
{"formula": "Cs2YbCuCl6", "space_group": "Fm-3m", "property": "band gap", "method": {"name": "HSE06, without phonons or spin–orbit coupling", "program": "dft", "known_error": "We have no test on such magnets, and in our tests on 44 magnetic insulators of 3d metals HSE06 missed the measured gap by 0.7 eV on average."}, "notes": ["HSE06 with spin–orbit coupling isn't set up here for magnets.", "Spin–orbit coupling, which is left out, splits a partly filled f shell, and may change this gap markedly.", "The remaining notes are on the crystal's structure and ground state.", "r²SCAN binds trivalent Yb too weakly, by about 0.6 eV for each Yb atom beyond its usual error, and divalent YbCl₂ by 0.4, in our tests against measurement. It also puts Yb's filled 4f levels too high, which narrows the gap of a compound of divalent Yb or closes it.", "r²SCAN+rVV10 can give a metal moments that are too large, or that the real one lacks, and can choose the wrong order."], "caution": "The crystal's structure or ground state is in some doubt; see the notes after the results.", "values": {"band_gap_eV": 1.24, "gap_type": "direct", "valence_top_at": "L", "conduction_bottom_at": "L", "least_direct_gap_eV": 1.24, "band_gap_with_spin_orbit_eV": null, "sizes_of_the_largest_moments_within_atomic_spheres_μB": {"Yb": 0.97}}, "structure": {"cell": {"a": 10.256}, "sites": [["Cs", "8c", 0.25, 0.25, 0.25], ["Yb", "4a", 0, 0, 0], ["Cu", "4b", 0.5, 0.5, 0.5], ["Cl", "24e", 0.2561, 0, 0]], "relaxed_in": "r²SCAN+rVV10", "starting_structure": "a guess, made by putting other elements into a known structure and scaling its cell"}, "ground_state": {"method": "r²SCAN+rVV10", "program": "dft", "energy_above_hull_meV_per_atom": 0, "band_gap_eV": 0.0, "band_gap_with_spin_orbit_eV": 0.0, "magnetic_order": "ferromagnetic", "kind_of_order_is_decided_in_this_method": false}, "notes_on_the_results": {"notes": ["Both edges belong to the minority spin.", "The structure was relaxed as a metal's, since r²SCAN+rVV10 leaves it no gap.", "The remaining notes are on the crystal's structure and ground state.", "The magnetic order is undecided, since the lowest states are too close to rank with confidence.", "A distortion to a lower symmetry strains the crystal by up to 0.2% and shifts atoms by up to 0.01 Å, which is averaged out in the structure that is given.", "With an open 4f shell on Yb, the crystal may really have a gap: in our tests r²SCAN left none in NaYbS₂, to which HSE06 gave 2.2 eV."]}, "run_times": {"this_property": ["HSE06 single point with band energies, 2 runs (10 atoms, 4×4×4 k-mesh, spin-polarised): 7.8 min (bands at 3 k-points) and 9.2 min (bands at 6 k-points) on 16 vCPUs (Intel Xeon)."]}}